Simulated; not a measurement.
{"formula": "C10H6Cl2N2S2", "space_group": "P-1", "property": "refractive index and optical absorption", "method": {"name": "r²SCAN+rVV10 by independent particles, moved to HSE06's gap, without excitons, local fields, phonons or spin–orbit coupling", "program": "dft", "known_error": "In our tests on three crystals of molecules or rare-gas atoms the refractive index was 6 to 9% too high, partly because their relaxed cells are denser than the measured ones."}, "notes": ["Local fields, which are strong in a molecule or a molecular ion, would lower the index most along its bonds, and can halve the birefringence.", "The onsets rest on HSE06's gap, which is too narrow in such crystals, and leave out excitons, which lower a real edge and so take back much of that error, or reverse it. In our two tests, that gap lay 0.3 and 0.4 eV above the measured edge of absorption.", "Coordinates of k are in the reciprocal axes of the conventional cell.", "The remaining notes are on the crystal's structure and ground state.", "In a crystal of molecules, the gap in r²SCAN+rVV10 was typically 35 to 45% narrower than by G₀W₀ in our tests."], "values": {"refractive_index_at_long_wavelengths": 1.99, "electronic_permittivity": 3.94, "refractive_index_at_589_nm": 2.09, "refractive_index_at_589_nm_by_polarisation": {"at 16° from b": 1.73, "nearly perpendicular to the bc plane": 2.05, "at 11° from c": 2.43}, "birefringence_at_long_wavelengths": 0.558, "birefringence_at_589_nm": 0.7, "abbe_number": 11, "onset_of_direct_absorption_at_1_per_μm_eV": 3.26, "onset_above_band_gap_eV": 0.08, "onset_of_direct_absorption_at_10_per_μm_eV": 3.59, "direct_absorption_at_589_nm_per_μm": 0, "efficiency_of_an_ideal_solar_cell_0.5_μm_thick_by_direct_absorption_percent": 2.4}, "structure": {"cell": {"a": 6.175, "b": 7.241, "c": 12.354, "alpha": 92.78, "beta": 99.25, "gamma": 99.7}, "sites": [["C", "2i", 0.0782, 0.4712, 0.1072], ["C", "2i", 0.0962, 0.0689, 0.914], ["C", "2i", 0.1211, 0.9001, 0.2652], ["C", "2i", 0.1394, 0.9903, 0.0989], ["C", "2i", 0.1546, 0.5721, 0.9358], ["C", "2i", 0.1672, 0.6541, 0.7671], ["C", "2i", 0.197, 0.8689, 0.3816], ["C", "2i", 0.2348, 0.5432, 0.0445], ["C", "2i", 0.2373, 0.0624, 0.0122], ["C", "2i", 0.2645, 0.7201, 0.671], ["H", "2i", 0.0721, 0.7763, 0.4159], ["H", "2i", 0.1572, 0.7966, 0.6188], ["H", "2i", 0.3541, 0.8174, 0.3919], ["H", "2i", 0.4117, 0.5735, 0.0772], ["H", "2i", 0.4151, 0.1142, 0.0249], ["H", "2i", 0.4296, 0.8046, 0.6981], ["N", "2i", 0.2552, 0.9688, 0.2008], ["N", "2i", 0.2865, 0.6417, 0.8621], ["S", "2i", 0.1214, 0.4175, 0.2429], ["S", "2i", 0.1631, 0.1464, 0.7912], ["Cl", "2i", 0.2535, 0.092, 0.4643], ["Cl", "2i", 0.2995, 0.5211, 0.5841]], "relaxed_in": "r²SCAN+rVV10", "starting_structure": "a measured one from the Crystallography Open Database"}, "ground_state": {"method": "r²SCAN+rVV10", "program": "dft", "energy_above_hull_meV_per_atom": 277, "magnetic_order": "none"}, "notes_on_the_results": {"notes": ["Every transition is moved up by 0.65 eV, which makes the least direct gap 3.24 eV, as in HSE06. The band gap in HSE06 is 3.19 eV, and without phonons nothing is absorbed between the two.", "The transition across r²SCAN+rVV10's least direct gap, at the zone-boundary point k = (0, 0, 0.5), is weak: its Kane energy 2|p|²/m is 0.18 eV, as a mean over polarisations. The first transition at that point whose mean Kane energy is 1 eV or more lies 0.51 eV higher.", "Some polarisation reaches 1 per μm at 3.24 eV, and at 3.61 eV all of them do, a spread of 0.36 eV. The first polarisation lies at 33° from a and the last at 32° from b, 82° apart.", "Up to 10 eV, the mean ε₂, smoothed by 0.1 eV, has peaks of 7.1 at 4.0 eV, 2.6 at 5.3 eV, 2.2 at 6.2 eV and 2.8 at 9.4 eV.", "Sunlight (AM1.5G) offers 1.1 mA/cm² above the band gap of 3.19 eV, of which a film 500 nm thick on a mirror, with no reflection at its front, absorbs 0.9 by direct transitions. With only the radiative loss of a perfect absorber with that gap, a film's efficiency would be 2.4%."]}, "run_times": {"this_property": ["HSE06 single point with band energies (44 atoms, 24 k-points, bands at 5 k-points): 25 s on 32 vCPUs (AMD EPYC).", "r²SCAN+rVV10 single point with independent-particle optics (44 atoms, 32 k-points, 202 bands, k·p interpolation between the k-points): 59 s on 16 vCPUs (Intel Xeon).", "r²SCAN+rVV10 single point with independent-particle optics (44 atoms, 32 k-points, 1 k-point for the optics, 66 empty bands): 25 s on 16 vCPUs (Intel Xeon).", "Together these used 36 vCPU-minutes."]}}